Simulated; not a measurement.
{"formula": "BaH2P2O6·2H2O", "space_group": "C222_1", "property": "band gap", "method": {"name": "HSE06, without phonons or spin–orbit coupling, but for the values that name the coupling", "program": "dft"}, "notes": ["HSE06's band edges were sought on its k-mesh, at points where the ground state's bands lie at or near their edges, and where its own levels pointed to a narrower gap. So a place that symmetry doesn't fix is usually taken from those bands, and is only rough.", "Coordinates of k are in the reciprocal axes of the conventional cell."], "structure": {"cell": {"a": 6.174, "b": 9.141, "c": 12.957}, "sites": [["Ba", "4a", 0.0887, 0, 0], ["H", "8c", 0.0417, 0.3465, 0.9343], ["H", "8c", 0.0735, 0.3576, 0.0507], ["H", "8c", 0.2477, 0.2583, 0.755], ["P", "8c", 0.1764, 0.476, 0.2429], ["O", "8c", 0.0184, 0.3104, 0.5014], ["O", "8c", 0.2315, 0.4787, 0.1292], ["O", "8c", 0.2446, 0.1033, 0.1921], ["O", "8c", 0.2389, 0.1655, 0.7993]], "relaxed_in": "r²SCAN", "starting_structure": "a calculated one from the Open Quantum Materials Database"}, "values": {"band_gap_eV": 7.03, "gap_type": "indirect", "valence_top_at": "zone-boundary point k = (0.5, 0.5, 0)", "conduction_bottom_at": "Γ", "least_direct_gap_eV": 7.38, "least_direct_gap_at": "near k = (0.16, 0, 0)", "band_gap_with_spin_orbit_eV": 7.03}, "ground_state": {"method": "r²SCAN", "program": "dft", "energy_above_hull_meV_per_atom": 49, "band_gap_eV": 6.06, "magnetic_order": "none"}, "notes_on_the_results": {"notes": ["Spin–orbit coupling doesn't change the gap in r²SCAN on this structure, and so is taken not to change HSE06's."], "on_the_method": {"known_error": "In our tests on 19 crystals other than halides to which it gave over 6 eV, HSE06 missed the measured gap, mostly an edge of absorption, by 0.65 eV on average, and was usually too narrow."}}, "run_times": {"this_property": ["HSE06 single point with band energies (34 atoms, 18 k-points, bands at 7 k-points): 42 s on 16 vCPUs (Intel Xeon).", "r²SCAN+SOC single point with band energies (34 atoms, 24 k-points, with a search for the band edges over many further k-points): 2.6 min on 16 vCPUs (Intel Xeon).", "Together these used 52 vCPU-minutes.", "Of these, the runs added for a study of the band edges with spin–orbit coupling (methods run: r²SCAN+SOC) used 41 vCPU-minutes.", "A calculation may also rest on runs that weren't added for it."]}}